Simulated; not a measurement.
{"formula": "NaBiP2S6", "space_group": "P1", "property": "electric field gradients and quadrupole couplings", "method": {"name": "r²SCAN", "program": "dft", "known_error": "In our tests on 74 crystals, 83 quadrupole couplings of various elements lay typically 10% from the measured ones, and within 25% four times in five, though small ones can be far off."}, "notes": ["The gradients are for atoms at rest. Vzz is the tensor's principal value of largest size. A coupling is the size of eQVzz/h, for the isotope's tabulated quadrupole moment Q (Stone, IAEA, INDC(NDS)-0833, 2021, and for Bi arXiv:2503.19488). A site's number counts its element's sites in the structure's order. The gradients are calculated with harder PAW data than usual, which can change the gradients at elements other than Bi by about a tenth.", "Spin–orbit coupling is left out, which can move the gradients at and beside Bi. In our tests it moved some heavy elements' by next to nothing, and Bi's in Bi₂Se₃ by over half.", "The remaining notes are on the crystal's structure and ground state.", "Without spin–orbit coupling, the gap in r²SCAN of a compound of Pb, Bi or Po can be far wider than the real one, as it is in PbTe and Bi₂Te₃.", "With spin–orbit coupling a gap in r²SCAN is usually too narrow, so it needn't be nearer the real one than the gap without."], "caution": "Some of these results are doubtful; see the notes after them.", "structure": {"cell": {"a": 6.592, "b": 7.326, "c": 9.441, "alpha": 91.27, "beta": 92.1, "gamma": 90.15}, "sites": [["Na", "1a", 0, 0, 0], ["Na", "1a", 0.083, 0.2262, 0.5101], ["Bi", "1a", 0.4931, 0.7459, 0.4743], ["Bi", "1a", 0.5688, 0.4684, 0.9778], ["P", "1a", 0.0981, 0.4983, 0.1882], ["P", "1a", 0.4792, 0.9852, 0.8183], ["P", "1a", 0.6091, 0.2081, 0.6917], ["P", "1a", 0.9671, 0.717, 0.3248], ["S", "1a", 0.1614, 0.6127, 0.0015], ["S", "1a", 0.1835, 0.9185, 0.3238], ["S", "1a", 0.2343, 0.895, 0.7037], ["S", "1a", 0.3498, 0.4171, 0.3012], ["S", "1a", 0.3957, 0.4087, 0.6976], ["S", "1a", 0.4176, 0.113, 0.0065], ["S", "1a", 0.6607, 0.1021, 0.4969], ["S", "1a", 0.7067, 0.8047, 0.2246], ["S", "1a", 0.7037, 0.7982, 0.8302], ["S", "1a", 0.8579, 0.3017, 0.8033], ["S", "1a", 0.8792, 0.3055, 0.1786], ["S", "1a", 0.9127, 0.6093, 0.513]], "relaxed_in": "r²SCAN", "starting_structure": "a guess, made by putting other elements into another crystal's structure, and relaxing or resizing it with learned potentials"}, "values": {"sites": {"Na1": {"Vzz_1e21_V_per_m2": -0.62, "asymmetry": 0.92, "isotope": "23Na", "quadrupole_coupling_size_MHz": 1.57, "highest_NQR_line_MHz": 0.887}, "Na2": {"Vzz_1e21_V_per_m2": -0.37, "asymmetry": 0.44, "isotope": "23Na", "quadrupole_coupling_size_MHz": 0.924, "highest_NQR_line_MHz": 0.477}, "Bi1": {"Vzz_1e21_V_per_m2": -11.2, "asymmetry": 0.28, "Vzz_axis": "towards a neighbouring S", "isotope": "209Bi", "quadrupole_coupling_size_MHz": 114, "highest_NQR_line_MHz": 19.0}, "Bi2": {"Vzz_1e21_V_per_m2": 9.39, "asymmetry": 0.71, "Vzz_axis": "at 69° to its shortest bond (to S)", "isotope": "209Bi", "quadrupole_coupling_size_MHz": 95.8, "highest_NQR_line_MHz": 15.3}, "P1": {"Vzz_1e21_V_per_m2": 0.52, "asymmetry": 0.64}, "P2": {"Vzz_1e21_V_per_m2": 0.89, "asymmetry": 0.7}, "P3": {"Vzz_1e21_V_per_m2": 0.98, "asymmetry": 0.68}, "P4": {"Vzz_1e21_V_per_m2": -1.59, "asymmetry": 0.89}, "S1": {"Vzz_1e21_V_per_m2": 17.1, "asymmetry": 0.61, "isotope": "33S", "quadrupole_coupling_size_MHz": 28.7, "highest_NQR_line_MHz": 15.2}, "S2": {"Vzz_1e21_V_per_m2": 15.9, "asymmetry": 0.89, "isotope": "33S", "quadrupole_coupling_size_MHz": 26.7, "highest_NQR_line_MHz": 15.0}, "S3": {"Vzz_1e21_V_per_m2": 17.1, "asymmetry": 0.46, "isotope": "33S", "quadrupole_coupling_size_MHz": 28.7, "highest_NQR_line_MHz": 14.9}, "S4": {"Vzz_1e21_V_per_m2": 16.8, "asymmetry": 0.46, "isotope": "33S", "quadrupole_coupling_size_MHz": 28.1, "highest_NQR_line_MHz": 14.6}, "S5": {"Vzz_1e21_V_per_m2": 15.5, "asymmetry": 0.67, "isotope": "33S", "quadrupole_coupling_size_MHz": 26.1, "highest_NQR_line_MHz": 14.0}, "S6": {"Vzz_1e21_V_per_m2": 17.1, "asymmetry": 0.86, "isotope": "33S", "quadrupole_coupling_size_MHz": 28.6, "highest_NQR_line_MHz": 16.0}, "S7": {"Vzz_1e21_V_per_m2": 17.3, "asymmetry": 0.69, "isotope": "33S", "quadrupole_coupling_size_MHz": 29.0, "highest_NQR_line_MHz": 15.6}, "S8": {"Vzz_1e21_V_per_m2": 16.3, "asymmetry": 0.65, "isotope": "33S", "quadrupole_coupling_size_MHz": 27.3, "highest_NQR_line_MHz": 14.6}, "S9": {"Vzz_1e21_V_per_m2": 17.1, "asymmetry": 0.53, "isotope": "33S", "quadrupole_coupling_size_MHz": 28.7, "highest_NQR_line_MHz": 15.0}, "S10": {"Vzz_1e21_V_per_m2": 16.3, "asymmetry": 0.75, "isotope": "33S", "quadrupole_coupling_size_MHz": 27.3, "highest_NQR_line_MHz": 14.9}, "S11": {"Vzz_1e21_V_per_m2": 17.4, "asymmetry": 0.46, "isotope": "33S", "quadrupole_coupling_size_MHz": 29.2, "highest_NQR_line_MHz": 15.1}, "S12": {"Vzz_1e21_V_per_m2": 17.2, "asymmetry": 0.45, "isotope": "33S", "quadrupole_coupling_size_MHz": 28.9, "highest_NQR_line_MHz": 14.9}}}, "ground_state": {"method": "r²SCAN", "program": "dft", "energy_above_hull_meV_per_atom": 0, "magnetic_order": "none"}, "notes_on_the_results": {"notes": ["By Löwdin's projections, Bi1's p orbital along the axis of Vzz holds 0.70 electrons, and the two across it 0.68 each on average; Bi2's p orbital along the axis of Vzz holds 0.67 electrons, and the two across it 0.70 each on average. These counts move charge from anions to cations, so they compare only between sites with like neighbours, and to about 0.03 electron. In our tests an imbalance of under 0.2 electron followed the gradient poorly.", "Where the asymmetry is near 1, Vzz's sign and axis say little."]}, "run_times": {"this_property": ["r²SCAN single point with electric field gradients (20 atoms, 90 k-points, 800 eV cutoff): 51 s on 16 vCPUs (Intel Xeon).", "r²SCAN single point (20 atoms, 90 k-points): 26 s on 16 vCPUs (Intel Xeon).", "Together these used 21 vCPU-minutes."]}}